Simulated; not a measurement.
{"formula": "BaCaIn2Sn2", "space_group": "P-3m1", "property": "relaxed structure and formation energy", "method": {"name": "r²SCAN", "program": "dft", "known_error": "On alloys and other crystals with few anions or none in our tests, it missed measured formation enthalpies by 0.05 eV per atom and volumes by 1.5% on average. Its competing phases and elements may have used any of our builds. Put on one zero, their energies agreed within 0.13 meV per atom in nine of ten, but about one magnetic run in fifty ended in another state."}, "notes": ["A learned potential took the relaxation's first steps, and DFT finished it. No distortion of lower symmetry was looked for, except any that an order of spins or orbitals brings, so the crystal may be unstable against one.", "The values with spin–orbit coupling rest on a further run, with no atom moved. All the others leave it out.", "The hull is built from a list of measured and predicted phases of these elements, in the same method. Most of those were relaxed by a learned potential and then loosely by DFT, which in a few left the potential's cell as it was.", "The states at the Fermi level are averaged over about 0.1 eV.", "The formation energy is relative to bcc Ba, fcc Ca, tetragonal In and grey Sn.", "Our list of phases has no other structure of this formula, so none was compared.", "r²SCAN puts grey tin, the reference for Sn, about 0.1 eV per atom too far below white tin, the metal (against the real difference in Mehl et al., arXiv:2010.07168). So a metal's formation energy can be about 0.1 eV too high for each Sn atom, as our fit to measured intermetallics also finds, with a wide scatter. That changes its energy above the hull only where elemental Sn is a competing phase."], "structure": {"cell": {"a": 4.769, "c": 9.879}, "sites": [["Ba", "1a", 0, 0, 0], ["Ca", "1b", 0, 0, 0.5], ["In", "2d", "1/3", "2/3", 0.2274], ["Sn", "2d", "1/3", "2/3", 0.6905]], "relaxed_in": "r²SCAN", "before_relaxation": {"source": "a calculated one from the Alexandria database", "space_group": "P-3m1", "cell": {"a": 4.828, "c": 9.742}, "sites": [["Ba", "1a", 0, 0, 0], ["Ca", "1b", 0, 0, 0.5], ["In", "2d", "1/3", "2/3", 0.2264], ["Sn", "2d", "1/3", "2/3", 0.6858]]}}, "values": {"formation_energy_eV_per_atom": -0.579, "energy_above_hull_meV_per_atom": 66, "cohesive_energy_eV_per_atom": 3.15, "band_gap_eV": 0.0, "states_at_fermi_level_per_eV_per_atom": 0.36, "unenhanced_sommerfeld_coefficient_mJ_per_K2_per_mol_of_atoms": 0.84, "density_g_per_cm3": 5.5, "volume_Å3_per_atom": 32.43, "magnetic_order": "none", "formation_energy_with_spin_orbit_eV_per_atom": -0.583, "band_gap_with_spin_orbit_eV": 0.0, "states_at_fermi_level_with_spin_orbit_per_eV_per_atom": 0.36, "dimensions_of_bonding": 3, "is_polar": false, "nearest_neighbours_Å": {"In–Sn": 2.87, "Ca–Sn": 3.34, "Ba–In": 3.55}, "neighbours": {"Ba": "6 In at 3.55 Å and 6 Sn at 4.11 Å", "Ca": "6 Sn at 3.34 Å and 6 In at 3.85 Å", "In": "3 Sn at 2.87 Å, 3 Ba at 3.55 Å and 3 Ca at 3.85 Å", "Sn": "3 In at 2.87 Å, 3 Ca at 3.34 Å and 3 Ba at 4.11 Å"}, "lowest_mixture_of_other_formulas": [{"formula": "BaSn2", "space_group": "P-3m1", "share_of_atoms": 0.5, "formation_energy_eV_per_atom": -0.696, "structure_is_from": "the Materials Project"}, {"formula": "CaIn2", "space_group": "P6_3/mmc", "share_of_atoms": 0.5, "formation_energy_eV_per_atom": -0.594, "structure_is_from": "the Materials Project"}], "energy_above_that_mixture_meV_per_atom": 66}, "notes_on_the_results": {"notes": ["No moments survive from a start with parallel spins."]}, "run_times": {"relaxation_and_ground_state": ["The learned potential PET-MAD, first guess at the structure, which DFT may not use (6 atoms): 16 s on 4 vCPUs (AMD EPYC).", "r²SCAN single point, 4 runs (6 atoms): from 8 s (243 k-points, light settings) to 13 s (540 k-points) on 4 vCPUs (AMD EPYC), summing to 41 s.", "r²SCAN relaxation (6 atoms, 243 k-points, 6 steps): 22 s on 4 vCPUs (AMD EPYC).", "r²SCAN single point with band energies (6 atoms, 243 k-points, bands at 139 k-points): 18 s on 4 vCPUs (AMD EPYC).", "r²SCAN single point with density of states (6 atoms, 108 k-points, 864-point k-mesh for the density of states): 15 s on 4 vCPUs (AMD EPYC).", "r²SCAN+SOC single point with density of states (6 atoms, 108 k-points, 864-point k-mesh for the density of states): 12 s on 16 vCPUs (AMD EPYC).", "Together these used 11 vCPU-minutes."]}}